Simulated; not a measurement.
{"series": "F, at the dangling bond that H166 leaves in a stack of Si₃N₄ on the polar faces of Al₀.₂₅Ga₀.₇₅N, and in stacks of the same bonding, by the channel's share of Al", "what_changes": "the channel's share of Al", "about": "These values are gathered from the members' own records, and the series may have further members that aren't given here. A pair of members is compared in the methods that have both. The methods disagree on it if two put it in opposite orders, each by more than any stated margin, and it's otherwise too close to tell if one is within that margin. Signs are counted likewise. A percentage is null where the mean size is within the margin. Agreement between methods doesn't show that they're right.", "quantities": [{"quantity": "the binding energy against the free atoms or radicals, in eV, with the Fermi level at mid-gap in the material that each member names", "methods_and_checks": [{"for": ["0%: a dangling bond on Si, backed by three N, with GaN"], "about": "Plane-wave PAW DFT, with waves that fade out about a cutoff of 510 eV and end at 561, the one k-point (¼, ¼, ¼) and 0.01 eV of Gaussian smearing. The meta-GGA r²SCAN and the screened hybrid HSE06 each relaxed all the atoms, at a fixed lattice. The learned potential PET-MAD proposed the forms. Each defect is in its lowest held charge, and a group such as OH is whole unless a note says otherwise. A layer's band edges are calculated apart, in the same functional on a k-mesh, and lined up by the potential at its inner atoms. They are the bulk material's, and lack a thin layer's confinement, though a monolayer's are those of the lone sheet. A crystal's have r²SCAN's shift from spin–orbit coupling, which nothing else has, and a glass's lie in the tails of its bands. Against 10 measured activation energies of H₂'s reaction with dangling bonds and of the H's loss, with zero-point terms, HSE06 was 0.35 eV off on average (16% of their size). That missed our marks, but beat predicting no change between like cases. The others' mean misses were: HISS 0.36 eV (17%), r²SCAN 0.39 eV (18%). At the Si and Ge of a channel, its barriers counted from H₂ in the gas were on average 0.33 eV too low (21%), and its energies to free an H atom 0.48 eV too high (18%). Some of the measured barriers count from H₂ dissolved in the oxide, which could move that first error by 0.1 eV (6%) either way. Those are all in Si, SiGe, SiC or SiO₂, and no other material's, passivant's or step's energy was checked. r²SCAN's anharmonic X–H stretches were on average 2.6% from 12 measured ones, some of them on free surfaces. That failed our check, as it did no better between like cases than predicting no change. Against 10 measured levels of dangling bonds at Si and SiC under SiO₂, HSE06 was 0.58 eV off on average (28% of the gap). That failed our check, as it did no better between like cases than predicting no change. On Si its +1/0 levels were on average 0.31 eV too low (28%), and its 0/−1 levels 0.13 eV too high (12%). On SiC those of a C adatom over a second-layer C, which may not be the measured centre, were 2.01 eV too high (62%). On the hollow site, which was tried afterwards, its +1/0 level was 0.43 eV too low (13%), and its 0/−1 level 0.92 eV too high (28%). Against 46 measured levels of main-group defects in bulk crystals, placed in the middle of such stacks' channels, HSE06 gave a value for 43, and was 0.13 eV off on average (7% of the gap). That missed our marks, but beat predicting no change between like cases. Against 24 measured levels of transition metals placed likewise, HSE06 was 0.18 eV off on average (13% of the gap). That passed our check. Against 9 measured levels in insulators, which are less surely assigned, HSE06 gave a value for 7, and was 0.54 eV off on average (8% of the insulator's calculated gap), mostly too low. That missed our marks, but beat predicting no change between like cases. Against 36 measured valence offsets at insulators, HSE06 was 0.73 eV off on average (36% of their size), mostly too low. That missed our marks, but beat predicting no change between like cases. HSE06's isotropic hyperfine couplings were a median of 22% from 9 measured ones. That missed our marks, but beat predicting no change between like cases. For Si₃N₄ on the polar faces of GaN, the HSE06 barrier for holes from amorphous Si₃N₄ into GaN, at its (0001) face, is 0.10 eV (23%) over the median of 4 laboratories' measurements, which span 1.6 eV. For Si₃N₄ on the polar faces of GaN, the HSE06 barrier for holes from GaN into amorphous Si₃N₄, at its (000-1) face, is 0.51 eV (11% of the latter layer's calculated gap) under the median of 2 laboratories' measurements. At the nitride's K centre (a dangling bond on Si with three N behind it), HSE06 had the neutral's spin on that Si, as measured, at 6 of 6 sites, and the measured negative U at 2 of 6 sites (with no value at 1). The mean of its two levels was 1.22 eV too low (27% of the gap). This is no independent check. "}, {"for": ["25%: a dangling bond on Si, backed by three N, with Al₀.₂₅Ga₀.₇₅N"], "about": "Plane-wave PAW DFT, with waves that fade out about a cutoff of 510 eV and end at 561, the one k-point (¼, ¼, ¼) and 0.01 eV of Gaussian smearing. The meta-GGA r²SCAN and the screened hybrid HSE06 each relaxed all the atoms, at a fixed lattice. The learned potential PET-MAD proposed the forms. Each defect is in its lowest held charge, and a group such as OH is whole unless a note says otherwise. A layer's band edges are calculated apart, in the same functional on a k-mesh, and lined up by the potential at its inner atoms. They are the bulk material's, and lack a thin layer's confinement, though a monolayer's are those of the lone sheet. A crystal's have r²SCAN's shift from spin–orbit coupling, which nothing else has, and a glass's lie in the tails of its bands. Against 10 measured activation energies of H₂'s reaction with dangling bonds and of the H's loss, with zero-point terms, HSE06 was 0.35 eV off on average (16% of their size). That missed our marks, but beat predicting no change between like cases. The others' mean misses were: HISS 0.36 eV (17%), r²SCAN 0.39 eV (18%). At the Si and Ge of a channel, its barriers counted from H₂ in the gas were on average 0.33 eV too low (21%), and its energies to free an H atom 0.48 eV too high (18%). Some of the measured barriers count from H₂ dissolved in the oxide, which could move that first error by 0.1 eV (6%) either way. Those are all in Si, SiGe, SiC or SiO₂, and no other material's, passivant's or step's energy was checked. r²SCAN's anharmonic X–H stretches were on average 2.6% from 12 measured ones, some of them on free surfaces. That failed our check, as it did no better between like cases than predicting no change. Against 10 measured levels of dangling bonds at Si and SiC under SiO₂, HSE06 was 0.58 eV off on average (28% of the gap). That failed our check, as it did no better between like cases than predicting no change. On Si its +1/0 levels were on average 0.31 eV too low (28%), and its 0/−1 levels 0.13 eV too high (12%). On SiC those of a C adatom over a second-layer C, which may not be the measured centre, were 2.01 eV too high (62%). On the hollow site, which was tried afterwards, its +1/0 level was 0.43 eV too low (13%), and its 0/−1 level 0.92 eV too high (28%). Against 46 measured levels of main-group defects in bulk crystals, placed in the middle of such stacks' channels, HSE06 gave a value for 43, and was 0.13 eV off on average (7% of the gap). That missed our marks, but beat predicting no change between like cases. Against 24 measured levels of transition metals placed likewise, HSE06 was 0.18 eV off on average (13% of the gap). That passed our check. Against 9 measured levels in insulators, which are less surely assigned, HSE06 gave a value for 7, and was 0.54 eV off on average (8% of the insulator's calculated gap), mostly too low. That missed our marks, but beat predicting no change between like cases. Against 36 measured valence offsets at insulators, HSE06 was 0.73 eV off on average (36% of their size), mostly too low. That missed our marks, but beat predicting no change between like cases. HSE06's isotropic hyperfine couplings were a median of 22% from 9 measured ones. That missed our marks, but beat predicting no change between like cases. For Si₃N₄ on the polar faces of Al₀.₂₅Ga₀.₇₅N, the HSE06 barrier for holes from Al₀.₂₅Ga₀.₇₅N into amorphous Si₃N₄, at its (0001) face, is 0.83 eV (19% of the latter layer's calculated gap) under one laboratory's measurement. For Si₃N₄ on the polar faces of Al₀.₂₅Ga₀.₇₅N, the HSE06 barrier for electrons from Al₀.₂₅Ga₀.₇₅N into amorphous Si₃N₄, at its (0001) face, is 0.70 eV (94%) over one laboratory's measurement. At the nitride's K centre (a dangling bond on Si with three N behind it), HSE06 had the neutral's spin on that Si, as measured, at 6 of 6 sites, and the measured negative U at 2 of 6 sites (with no value at 1). The mean of its two levels was 1.22 eV too low (27% of the gap). This is no independent check. "}], "members": [{"member": "0%: a dangling bond on Si, backed by three N, with GaN", "note": "The stack was built round an H atom at this site, so a larger passivant may have less room than one that was there as the insulator grew.", "HSE06": 6.49, "HISS": 6.68, "r²SCAN": 6.69}, {"member": "25%: a dangling bond on Si, backed by three N, with Al₀.₂₅Ga₀.₇₅N", "note": "The stack was built round an H atom at this site, so a larger passivant may have less room than one that was there as the insulator grew.", "HSE06": 6.49, "HISS": 6.68, "r²SCAN": 6.69}], "agreement": {"margin": 0.05, "all methods": {"on_each_member's_sign": {"agree": 2, "disagree": 0}, "on_each_pair's_order": {"agree": 0, "disagree": 0, "too_close_to_tell": 1}}, "HISS against HSE06": {"on_each_member's_sign": {"agree": 2, "disagree": 0}, "on_each_pair's_order": {"agree": 0, "disagree": 0, "too_close_to_tell": 1}, "mean_difference": 0.19, "mean_absolute_difference_as_percent_of_the_mean_size": 2.9, "mean_absolute_difference_in_changes_between_members_as_percent_of_their_mean_size": null}, "r²SCAN against HSE06": {"on_each_member's_sign": {"agree": 2, "disagree": 0}, "on_each_pair's_order": {"agree": 0, "disagree": 0, "too_close_to_tell": 1}, "mean_difference": 0.2, "mean_absolute_difference_as_percent_of_the_mean_size": 3.1, "mean_absolute_difference_in_changes_between_members_as_percent_of_their_mean_size": null}}}, {"quantity": "the energy that passivation takes up, in eV, with atoms exchanged with their elements and the Fermi level at mid-gap in the material that each member names", "methods_and_checks": [{"for": ["0%: a dangling bond on Si, backed by three N, with GaN"], "about": "Plane-wave PAW DFT, with waves that fade out about a cutoff of 510 eV and end at 561, the one k-point (¼, ¼, ¼) and 0.01 eV of Gaussian smearing. The meta-GGA r²SCAN and the screened hybrid HSE06 each relaxed all the atoms, at a fixed lattice. The learned potential PET-MAD proposed the forms. Each defect is in its lowest held charge, and a group such as OH is whole unless a note says otherwise. A layer's band edges are calculated apart, in the same functional on a k-mesh, and lined up by the potential at its inner atoms. They are the bulk material's, and lack a thin layer's confinement, though a monolayer's are those of the lone sheet. A crystal's have r²SCAN's shift from spin–orbit coupling, which nothing else has, and a glass's lie in the tails of its bands. Against 10 measured activation energies of H₂'s reaction with dangling bonds and of the H's loss, with zero-point terms, HSE06 was 0.35 eV off on average (16% of their size). That missed our marks, but beat predicting no change between like cases. The others' mean misses were: HISS 0.36 eV (17%), r²SCAN 0.39 eV (18%). At the Si and Ge of a channel, its barriers counted from H₂ in the gas were on average 0.33 eV too low (21%), and its energies to free an H atom 0.48 eV too high (18%). Some of the measured barriers count from H₂ dissolved in the oxide, which could move that first error by 0.1 eV (6%) either way. Those are all in Si, SiGe, SiC or SiO₂, and no other material's, passivant's or step's energy was checked. r²SCAN's anharmonic X–H stretches were on average 2.6% from 12 measured ones, some of them on free surfaces. That failed our check, as it did no better between like cases than predicting no change. Against 10 measured levels of dangling bonds at Si and SiC under SiO₂, HSE06 was 0.58 eV off on average (28% of the gap). That failed our check, as it did no better between like cases than predicting no change. On Si its +1/0 levels were on average 0.31 eV too low (28%), and its 0/−1 levels 0.13 eV too high (12%). On SiC those of a C adatom over a second-layer C, which may not be the measured centre, were 2.01 eV too high (62%). On the hollow site, which was tried afterwards, its +1/0 level was 0.43 eV too low (13%), and its 0/−1 level 0.92 eV too high (28%). Against 46 measured levels of main-group defects in bulk crystals, placed in the middle of such stacks' channels, HSE06 gave a value for 43, and was 0.13 eV off on average (7% of the gap). That missed our marks, but beat predicting no change between like cases. Against 24 measured levels of transition metals placed likewise, HSE06 was 0.18 eV off on average (13% of the gap). That passed our check. Against 9 measured levels in insulators, which are less surely assigned, HSE06 gave a value for 7, and was 0.54 eV off on average (8% of the insulator's calculated gap), mostly too low. That missed our marks, but beat predicting no change between like cases. Against 36 measured valence offsets at insulators, HSE06 was 0.73 eV off on average (36% of their size), mostly too low. That missed our marks, but beat predicting no change between like cases. HSE06's isotropic hyperfine couplings were a median of 22% from 9 measured ones. That missed our marks, but beat predicting no change between like cases. For Si₃N₄ on the polar faces of GaN, the HSE06 barrier for holes from amorphous Si₃N₄ into GaN, at its (0001) face, is 0.10 eV (23%) over the median of 4 laboratories' measurements, which span 1.6 eV. For Si₃N₄ on the polar faces of GaN, the HSE06 barrier for holes from GaN into amorphous Si₃N₄, at its (000-1) face, is 0.51 eV (11% of the latter layer's calculated gap) under the median of 2 laboratories' measurements. At the nitride's K centre (a dangling bond on Si with three N behind it), HSE06 had the neutral's spin on that Si, as measured, at 6 of 6 sites, and the measured negative U at 2 of 6 sites (with no value at 1). The mean of its two levels was 1.22 eV too low (27% of the gap). This is no independent check. "}, {"for": ["25%: a dangling bond on Si, backed by three N, with Al₀.₂₅Ga₀.₇₅N"], "about": "Plane-wave PAW DFT, with waves that fade out about a cutoff of 510 eV and end at 561, the one k-point (¼, ¼, ¼) and 0.01 eV of Gaussian smearing. The meta-GGA r²SCAN and the screened hybrid HSE06 each relaxed all the atoms, at a fixed lattice. The learned potential PET-MAD proposed the forms. Each defect is in its lowest held charge, and a group such as OH is whole unless a note says otherwise. A layer's band edges are calculated apart, in the same functional on a k-mesh, and lined up by the potential at its inner atoms. They are the bulk material's, and lack a thin layer's confinement, though a monolayer's are those of the lone sheet. A crystal's have r²SCAN's shift from spin–orbit coupling, which nothing else has, and a glass's lie in the tails of its bands. Against 10 measured activation energies of H₂'s reaction with dangling bonds and of the H's loss, with zero-point terms, HSE06 was 0.35 eV off on average (16% of their size). That missed our marks, but beat predicting no change between like cases. The others' mean misses were: HISS 0.36 eV (17%), r²SCAN 0.39 eV (18%). At the Si and Ge of a channel, its barriers counted from H₂ in the gas were on average 0.33 eV too low (21%), and its energies to free an H atom 0.48 eV too high (18%). Some of the measured barriers count from H₂ dissolved in the oxide, which could move that first error by 0.1 eV (6%) either way. Those are all in Si, SiGe, SiC or SiO₂, and no other material's, passivant's or step's energy was checked. r²SCAN's anharmonic X–H stretches were on average 2.6% from 12 measured ones, some of them on free surfaces. That failed our check, as it did no better between like cases than predicting no change. Against 10 measured levels of dangling bonds at Si and SiC under SiO₂, HSE06 was 0.58 eV off on average (28% of the gap). That failed our check, as it did no better between like cases than predicting no change. On Si its +1/0 levels were on average 0.31 eV too low (28%), and its 0/−1 levels 0.13 eV too high (12%). On SiC those of a C adatom over a second-layer C, which may not be the measured centre, were 2.01 eV too high (62%). On the hollow site, which was tried afterwards, its +1/0 level was 0.43 eV too low (13%), and its 0/−1 level 0.92 eV too high (28%). Against 46 measured levels of main-group defects in bulk crystals, placed in the middle of such stacks' channels, HSE06 gave a value for 43, and was 0.13 eV off on average (7% of the gap). That missed our marks, but beat predicting no change between like cases. Against 24 measured levels of transition metals placed likewise, HSE06 was 0.18 eV off on average (13% of the gap). That passed our check. Against 9 measured levels in insulators, which are less surely assigned, HSE06 gave a value for 7, and was 0.54 eV off on average (8% of the insulator's calculated gap), mostly too low. That missed our marks, but beat predicting no change between like cases. Against 36 measured valence offsets at insulators, HSE06 was 0.73 eV off on average (36% of their size), mostly too low. That missed our marks, but beat predicting no change between like cases. HSE06's isotropic hyperfine couplings were a median of 22% from 9 measured ones. That missed our marks, but beat predicting no change between like cases. For Si₃N₄ on the polar faces of Al₀.₂₅Ga₀.₇₅N, the HSE06 barrier for holes from Al₀.₂₅Ga₀.₇₅N into amorphous Si₃N₄, at its (0001) face, is 0.83 eV (19% of the latter layer's calculated gap) under one laboratory's measurement. For Si₃N₄ on the polar faces of Al₀.₂₅Ga₀.₇₅N, the HSE06 barrier for electrons from Al₀.₂₅Ga₀.₇₅N into amorphous Si₃N₄, at its (0001) face, is 0.70 eV (94%) over one laboratory's measurement. At the nitride's K centre (a dangling bond on Si with three N behind it), HSE06 had the neutral's spin on that Si, as measured, at 6 of 6 sites, and the measured negative U at 2 of 6 sites (with no value at 1). The mean of its two levels was 1.22 eV too low (27% of the gap). This is no independent check. "}], "members": [{"member": "0%: a dangling bond on Si, backed by three N, with GaN", "note": "The stack was built round an H atom at this site, so a larger passivant may have less room than one that was there as the insulator grew.", "HSE06": -5.71, "HISS": -6.03, "r²SCAN": -5.83}, {"member": "25%: a dangling bond on Si, backed by three N, with Al₀.₂₅Ga₀.₇₅N", "note": "The stack was built round an H atom at this site, so a larger passivant may have less room than one that was there as the insulator grew.", "HSE06": -5.71, "HISS": -6.03, "r²SCAN": -5.83}], "agreement": {"margin": 0.05, "all methods": {"on_each_member's_sign": {"agree": 2, "disagree": 0}, "on_each_pair's_order": {"agree": 0, "disagree": 0, "too_close_to_tell": 1}}, "HISS against HSE06": {"on_each_member's_sign": {"agree": 2, "disagree": 0}, "on_each_pair's_order": {"agree": 0, "disagree": 0, "too_close_to_tell": 1}, "mean_difference": -0.32, "mean_absolute_difference_as_percent_of_the_mean_size": 5.6, "mean_absolute_difference_in_changes_between_members_as_percent_of_their_mean_size": null}, "r²SCAN against HSE06": {"on_each_member's_sign": {"agree": 2, "disagree": 0}, "on_each_pair's_order": {"agree": 0, "disagree": 0, "too_close_to_tell": 1}, "mean_difference": -0.12, "mean_absolute_difference_as_percent_of_the_mean_size": 2.1, "mean_absolute_difference_in_changes_between_members_as_percent_of_their_mean_size": null}}}]}